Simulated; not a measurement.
{"formula": "Mg2Ni3Si", "space_group": "R-3m", "property": "plasma frequency and Fermi velocity", "method": {"name": "r²SCAN", "program": "The DFT code and BoltzTraP2 26.3.1", "known_error": "In our tests on 28 metals, its plasma frequencies missed the measured ones by 13% in the median and were mostly too high, most of all in the magnets Fe and FeSn, at 1.7 and 2.6 times the measured."}, "notes": ["BoltzTraP2 interpolated the bands from 288 irreducible k-points. The sums over the Fermi surface are at 300 K, without spin–orbit coupling. The plasma frequency is Drude's, unscreened. All electrons are taken to have one mean free path λ, which isn't calculated. Correlations that make electrons heavier are left out."], "values": {"plasma_frequency_eV": 3.75, "rms_fermi_velocity_1e5_m_per_s": 4.37, "resistivity_times_mean_free_path_1e-16_ohm_m2": 16.7, "lowest_plasma_frequency_eV": 2.81, "highest_plasma_frequency_eV": 5.15, "resistivity_times_mean_free_path_along_best_axis_1e-16_ohm_m2": 9.5, "resistivity_times_mean_free_path_along_worst_axis_1e-16_ohm_m2": 26.8}, "structure": {"cell": {"a": 4.947, "c": 10.98}, "sites": [["Mg", "6c", 0, 0, 0.3747], ["Ni", "9d", 0.5, 0, 0.5], ["Si", "3a", 0, 0, 0]], "relaxed_in": "r²SCAN", "starting_structure": "a calculated one from the Materials Project"}, "ground_state": {"method": "r²SCAN", "program": "dft", "energy_above_hull_meV_per_atom": 0, "magnetic_order": "none"}, "notes_on_the_results": {"notes": ["The plasma frequency is 2.81 eV in the ab plane and 5.15 along c, with a root mean square of 3.75.", "The resistivity times λ is 26.8 × 10⁻¹⁶ Ω m² in the ab plane and 9.50 along c, with a harmonic mean of 16.7."]}, "run_times": {"this_property": ["r²SCAN single point with band energies, 3 runs (6 atoms, 676 k-points): from 6 s (bands at 116 k-points) to 14 s (bands at 320 k-points) on 4 vCPUs (AMD EPYC), summing to 29 s.", "BoltzTraP2, band interpolation and Boltzmann transport, 2 runs (6 atoms, 4 bands): 6 s (116 irreducible k-points) and 6 s (288 irreducible k-points) on 4 vCPUs (Intel Xeon).", "Together these used 2.7 vCPU-minutes."]}}